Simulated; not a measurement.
{"material": "amorphous SiO₂/largely crystalline HfO₂ with an oxide layer of Ac, at 10.9×10¹⁴ cations/cm²", "family": "thinner and thicker dipole layers between amorphous silica and largely crystalline hafnia", "design": {"dopant": "Ac", "codopant": null, "share": 50, "cations": 12}, "added_cations_1e14_per_cm2": {"Ac": 10.88}, "method": "Learned potentials made this structure. NEP89 quenched the two films, and PET-MAD relaxed them, and then, with every mass set to 25 u, melted the middle of the stack at 5000 K, held it at 3200 K for 4.5 ps, cooled it to 1400 K in 9 ps and then to 100 K, and relaxed it. r²SCAN at 500 eV (PAW, Γ point, dipole correction) then relaxed it for up to 12 steps, towards 0.12 eV/Å. Atoms tagged 0 stayed where the potentials put them, and those tagged 2 moved as one body. The undoped stacks' and crystalline oxides' values were calculated beforehand in the DFT code, with the same PAW files. A threshold shift is the vacuum step of a blank, which is the same stack with a layer of HfO₂, less this stack's. The blank's layer has as many cations as this one. What HSE06 adds to the blank is taken from a blank with eight. No cell was tested for whether bonds still join the silica to the hafnia.", "check_against_measurements": "At this dose the method failed its check. With La, Al and Y, mean shifts from the blank were 0.37 V off, where predicting no shift gives 0.29, though the three came out in the measured order. From the stack with no layer, which wasn't the check's zero, they were 0.20 V off. The measured values were interpolated or scaled from other doses, and the other elements and quantities are unchecked at this one. No measured shift was compared for Ac.", "limits": "There is no silicon channel, gate metal or fixed charge, and the layer was put at the interface by hand. The potentials have no explicit long-range electrostatics. PET-MAD's energies favour large dipoles more than r²SCAN's do, so it probably exaggerates differences between layers. The slab's free faces can set its gap. The melt's height is fixed by an assumed volume for each oxide, which the added thickness mostly repeats.", "note": "This is one small glass. Its step scatters from glass to glass by 0.6 to 1.2 V, depending on the layer, so only the mean of many is a prediction. A state's shares are as the DFT code divides it among the atoms, and another division would give other shares.", "zero_of_the_shifts": "The blank only adds HfO₂ to HfO₂, which should shift nothing, yet its vacuum step lies 0.41 ± 0.05 V from that of the stack with no layer, for an unknown cause. So the zero of these shifts is unsure by about that much, and those from the blank were mostly more negative than the measured ones.", "threshold_shift_of_all_cells_V": {"mean": -0.761, "standard_error": 0.081, "cells": 127, "mean_from_the_stack_with_no_layer": -0.349}, "r2SCAN": {"vacuum_step_hafnia_less_silica_eV": -0.063, "slab_gap_eV": 3.862, "highest_filled_state_shares": {"O": 0.94, "Si": 0.0, "Hf": 0.02, "Ac": 0.04}, "lowest_empty_state_shares": {"O": 0.68, "Si": 0.22, "Hf": 0.0, "Ac": 0.09}, "threshold_shift_V": -1.487, "largest_force_left_eV_per_angstrom": 0.047, "dopants": {"Ac": {"effective_coordination_number": 5.68, "oxygen_bond_angstrom": 2.558, "share_of_its_oxygens_on_Si": 0.45, "share_of_its_oxygens_on_Hf": 0.52}}, "Si_O_Si_bridges": 40, "oxygens_on_one_Si": 16, "O_O_bonds": 0}, "structure_from_the_learned_potentials": {"cell_angstrom": [10.5, 10.5, 32.0], "elements": "O Si Si O O O Si O O O O Si O Si Si O Si Si O O O Si Si O O O O O O O O O Si O O O Si Si O O O Si O O O O Si O Si O Si O O O O Si O O Si Si O O Si Si O O Si O Si O O O Hf O O Hf O O Hf O O O Hf Hf Hf O O Hf O O Hf O O Hf O O O Hf O O O O O O Hf Hf O O O O O O O O O O O Hf Hf O O O O O O Hf Hf O O Hf O O Hf Hf Hf O O O O Hf O Hf Hf Hf Ac O Ac Ac Ac O O Ac Ac Ac O O O O O O O O O O Ac O Ac Ac O Ac Ac O O O", "tags": "110111100111101011111011101101111001010000000011000001100111110010010000122122112221122122111222111111122111211212221221112122122211222221111221111111111111111111111111111111", "positions_angstrom": [[1.509, 0.543, 11.812], [1.848, 8.062, 9.567], [0.545, 3.571, 9.046], [3.33, 5.327, 17.203], [1.303, 2.532, 10.039], [10.106, 4.382, 10.152], [5.202, 2.099, 12.097], [4.433, 6.752, 5.459], [5.133, 9.379, 5.955], [9.698, 1.038, 10.647], [4.823, 5.44, 9.73], [2.39, 4.829, 15.933], [6.163, 9.088, 14.2], [8.955, 9.348, 7.096], [3.719, 8.518, 11.702], [5.259, 4.156, 5.515], [5.035, 5.246, 16.914], [6.785, 0.1, 14.148], [3.12, 8.838, 10.217], [7.579, 1.638, 8.958], [2.534, 0.149, 14.231], [8.358, 6.497, 8.35], [0.862, 7.57, 12.286], [5.369, 3.675, 12.148], [5.965, 1.239, 13.259], [4.256, 7.725, 7.897], [8.719, 6.538, 9.93], [0.814, 5.135, 16.226], [6.817, 6.023, 8.273], [5.408, 1.43, 10.605], [8.238, 10.342, 13.495], [2.449, 7.988, 12.648], [6.285, 0.732, 9.442], [9.848, 2.943, 8.072], [9.446, 10.3, 8.31], [5.368, 6.682, 16.221], [4.066, 5.213, 5.893], [2.871, 0.527, 12.714], [5.896, 3.523, 7.926], [5.955, 1.586, 6.0], [10.474, 4.151, 5.783], [6.244, 3.152, 6.38], [1.408, 8.662, 8.133], [2.59, 8.597, 5.892], [10.284, 9.016, 6.17], [8.441, 7.936, 7.67], [8.676, 5.017, 10.617], [0.148, 2.603, 12.63], [6.064, 0.06, 6.614], [7.864, 3.404, 6.193], [1.165, 8.214, 6.6], [2.559, 4.74, 5.446], [1.379, 4.453, 7.949], [7.376, 10.102, 10.099], [3.589, 1.981, 12.537], [1.242, 4.994, 6.397], [0.971, 6.608, 6.429], [2.48, 6.525, 9.485], [0.511, 1.772, 11.31], [8.67, 0.538, 9.515], [10.303, 8.451, 13.094], [7.316, 4.29, 10.038], [9.262, 3.897, 6.857], [3.867, 6.323, 8.686], [0.687, 7.951, 10.677], [5.434, 0.229, 8.113], [4.122, 8.143, 6.298], [0.873, 5.991, 12.586], [6.134, 4.733, 8.987], [9.126, 5.378, 7.499], [7.634, 10.082, 6.457], [3.843, 5.244, 7.492], [6.921, 2.565, 21.163], [5.543, 7.76, 24.738], [5.542, 10.484, 24.544], [2.02, 5.47, 22.286], [9.042, 7.76, 24.736], [7.294, 5.274, 26.499], [8.952, 0.254, 22.394], [9.736, 9.225, 21.459], [9.045, 10.483, 24.545], [0.292, 2.833, 26.549], [9.042, 3.981, 26.126], [10.411, 2.824, 20.108], [0.749, 2.564, 17.054], [3.792, 5.274, 26.499], [9.04, 2.509, 24.736], [5.675, 5.955, 22.137], [3.792, 8.082, 26.551], [7.292, 2.832, 26.554], [0.614, 9.726, 17.877], [1.388, 3.637, 18.726], [9.116, 6.515, 20.611], [9.044, 9.23, 26.128], [0.293, 8.082, 26.551], [0.293, 0.025, 26.501], [4.156, 9.226, 21.545], [9.208, 5.505, 22.361], [7.426, 6.429, 22.947], [1.986, 9.553, 19.393], [10.214, 1.462, 18.496], [8.818, 1.594, 20.831], [7.106, 9.422, 18.79], [0.291, 5.275, 26.499], [2.043, 3.98, 26.126], [8.162, 8.363, 20.246], [5.579, 4.19, 21.292], [5.464, 1.164, 20.773], [7.292, 0.023, 26.501], [3.013, 3.811, 21.901], [6.518, 6.802, 20.49], [9.044, 5.234, 24.542], [8.122, 4.187, 21.378], [2.043, 10.483, 24.544], [5.543, 5.234, 24.543], [5.543, 2.509, 24.739], [7.187, 1.355, 22.895], [5.543, 3.981, 26.126], [7.292, 6.645, 25.025], [9.762, 8.559, 18.887], [6.98, 3.01, 19.208], [1.894, 6.529, 20.621], [2.043, 2.509, 24.736], [0.358, 4.092, 21.831], [3.793, 2.833, 26.552], [3.792, 1.394, 25.027], [7.499, 5.124, 19.397], [7.293, 8.082, 26.553], [2.042, 5.234, 24.543], [2.043, 9.23, 26.127], [9.401, 9.986, 16.521], [3.796, 6.472, 22.791], [0.292, 6.644, 25.025], [5.543, 9.231, 26.128], [0.291, 1.394, 25.026], [2.042, 7.761, 24.735], [3.792, 0.024, 26.502], [3.75, 1.208, 22.904], [0.265, 1.206, 22.891], [2.076, 2.145, 22.429], [8.21, 6.367, 18.02], [7.292, 1.395, 25.028], [3.792, 6.645, 25.025], [5.436, 10.424, 22.386], [4.454, 9.899, 19.072], [4.305, 1.596, 18.168], [7.866, 7.868, 12.672], [3.839, 3.454, 19.459], [4.27, 1.58, 15.838], [9.396, 4.204, 19.034], [8.517, 5.308, 12.174], [3.401, 8.178, 15.415], [1.701, 8.795, 21.616], [0.31, 6.219, 18.574], [5.612, 5.147, 18.434], [4.813, 7.375, 11.899], [2.381, 3.2, 15.855], [2.959, 5.554, 14.609], [4.442, 9.675, 16.718], [1.474, 0.759, 16.669], [4.047, 9.992, 12.25], [1.443, 8.243, 16.863], [7.219, 9.515, 21.757], [8.394, 6.755, 14.604], [9.878, 4.704, 14.067], [1.698, 1.774, 20.586], [3.603, 5.188, 12.32], [7.506, 8.01, 16.484], [5.235, 3.861, 16.133], [7.91, 1.163, 17.751], [10.385, 0.302, 14.477], [0.383, 6.603, 22.912], [9.782, 2.546, 15.727], [6.777, 0.737, 15.646]]}, "structure_after_r2SCAN": {"cell_angstrom": [10.5, 10.5, 32.0], "elements": "O Si Si O O O Si O O O O Si O Si Si O Si Si O O O Si Si O O O O O O O O O Si O O O Si Si O O O Si O O O O Si O Si O Si O O O O Si O O Si Si O O Si Si O O Si O Si O O O Hf O O Hf O O Hf O O O Hf Hf Hf O O Hf O O Hf O O Hf O O O Hf O O O O O O Hf Hf O O O O O O O O O O O Hf Hf O O O O O O Hf Hf O O Hf O O Hf Hf Hf O O O O Hf O Hf Hf Hf Ac O Ac Ac Ac O O Ac Ac Ac O O O O O O O O O O Ac O Ac Ac O Ac Ac O O O", "tags": "110111100111101011111011101101111001010000000011000001100111110010010000122122112221122122111222111111122111211212221221112122122211222221111221111111111111111111111111111111", "positions_angstrom": [[1.603, 0.551, 11.678], [1.864, 8.102, 9.569], [0.545, 3.571, 9.046], [3.513, 5.62, 17.035], [1.356, 2.554, 9.99], [10.115, 4.384, 10.14], [5.225, 2.279, 11.971], [4.433, 6.752, 5.459], [5.133, 9.379, 5.955], [9.746, 1.099, 10.562], [4.82, 5.436, 9.701], [2.561, 5.106, 15.783], [6.262, 9.33, 14.0], [8.955, 9.348, 7.096], [3.815, 8.618, 11.564], [5.259, 4.156, 5.515], [5.224, 5.552, 16.726], [6.926, 0.324, 13.947], [3.148, 8.915, 10.102], [7.596, 1.657, 8.85], [2.668, 0.222, 14.101], [8.358, 6.497, 8.35], [0.94, 7.686, 12.286], [5.363, 3.849, 12.015], [6.06, 1.443, 13.078], [4.256, 7.725, 7.897], [8.756, 6.551, 9.905], [0.981, 5.364, 16.11], [6.817, 6.023, 8.273], [5.412, 1.607, 10.47], [8.367, 10.543, 13.28], [2.567, 8.066, 12.526], [6.296, 0.8, 9.408], [9.848, 2.943, 8.072], [9.446, 10.3, 8.31], [5.528, 6.952, 15.979], [4.066, 5.213, 5.893], [2.968, 0.601, 12.581], [5.896, 3.523, 7.926], [5.955, 1.586, 6.0], [10.474, 4.151, 5.783], [6.244, 3.152, 6.38], [1.408, 8.662, 8.133], [2.59, 8.597, 5.892], [10.284, 9.016, 6.17], [8.441, 7.936, 7.67], [8.696, 5.042, 10.627], [0.229, 2.566, 12.594], [6.064, 0.06, 6.614], [7.864, 3.404, 6.193], [1.165, 8.214, 6.6], [2.559, 4.74, 5.446], [1.379, 4.453, 7.949], [7.377, 10.194, 10.105], [3.629, 2.083, 12.416], [1.242, 4.994, 6.397], [0.971, 6.608, 6.429], [2.492, 6.548, 9.497], [0.577, 1.779, 11.26], [8.683, 0.594, 9.487], [10.45, 8.629, 13.088], [7.355, 4.299, 9.997], [9.262, 3.897, 6.857], [3.867, 6.323, 8.686], [0.703, 8.022, 10.664], [5.434, 0.229, 8.113], [4.122, 8.143, 6.298], [0.919, 6.106, 12.581], [6.134, 4.733, 8.987], [9.126, 5.378, 7.499], [7.634, 10.082, 6.457], [3.843, 5.244, 7.492], [7.111, 3.006, 20.986], [5.702, 8.215, 24.58], [5.701, 10.938, 24.387], [2.194, 5.915, 22.089], [9.202, 8.214, 24.579], [7.454, 5.728, 26.341], [9.107, 0.714, 22.231], [9.9, 9.658, 21.382], [9.204, 10.938, 24.387], [0.451, 3.287, 26.391], [9.202, 4.435, 25.968], [10.601, 3.222, 19.933], [0.948, 2.908, 16.916], [3.951, 5.729, 26.342], [9.2, 2.964, 24.579], [5.83, 6.46, 21.949], [3.951, 8.537, 26.394], [7.452, 3.287, 26.397], [0.8, 10.102, 17.75], [1.582, 3.971, 18.584], [9.244, 6.905, 20.465], [9.203, 9.684, 25.97], [0.453, 8.536, 26.393], [0.453, 0.479, 26.344], [4.374, 9.645, 21.434], [9.387, 5.922, 22.196], [7.586, 6.847, 22.791], [2.235, 9.968, 19.204], [10.442, 1.812, 18.379], [8.98, 2.006, 20.65], [7.348, 9.833, 18.666], [0.451, 5.729, 26.342], [2.203, 4.434, 25.968], [8.378, 8.806, 20.111], [5.816, 4.688, 21.147], [5.594, 1.65, 20.637], [7.452, 0.477, 26.344], [3.204, 4.262, 21.678], [6.677, 7.269, 20.316], [9.204, 5.688, 24.384], [8.349, 4.57, 21.245], [2.203, 10.937, 24.387], [5.703, 5.689, 24.386], [5.703, 2.964, 24.581], [7.353, 1.829, 22.756], [5.703, 4.435, 25.968], [7.452, 7.1, 24.868], [10.044, 8.95, 18.868], [7.106, 3.447, 19.056], [2.069, 6.938, 20.433], [2.203, 2.963, 24.579], [0.56, 4.5, 21.7], [3.952, 3.288, 26.394], [3.952, 1.848, 24.87], [7.676, 5.567, 19.242], [7.453, 8.536, 26.396], [2.201, 5.688, 24.385], [2.202, 9.684, 25.969], [9.556, 10.308, 16.454], [3.942, 6.928, 22.65], [0.451, 7.099, 24.867], [5.703, 9.685, 25.97], [0.451, 1.848, 24.869], [2.202, 8.215, 24.577], [3.952, 0.478, 26.345], [3.899, 1.674, 22.773], [0.405, 1.689, 22.763], [2.228, 2.639, 22.269], [8.381, 6.797, 17.878], [7.451, 1.849, 24.87], [3.952, 7.1, 24.868], [5.594, 10.912, 22.226], [4.714, 10.231, 18.939], [4.492, 1.9, 17.979], [7.909, 8.067, 12.556], [4.106, 3.792, 19.28], [4.424, 1.795, 15.671], [9.555, 4.577, 18.869], [8.504, 5.365, 12.158], [3.54, 8.418, 15.299], [1.87, 9.284, 21.419], [0.49, 6.625, 18.389], [5.792, 5.566, 18.257], [4.917, 7.483, 11.692], [2.57, 3.487, 15.649], [3.115, 5.872, 14.48], [4.752, 9.87, 16.582], [1.648, 1.101, 16.488], [4.152, 10.101, 12.069], [1.551, 8.558, 16.757], [7.387, 9.995, 21.617], [8.456, 7.038, 14.533], [9.751, 5.007, 14.203], [1.848, 2.122, 20.484], [3.552, 5.364, 12.213], [7.504, 8.475, 16.378], [5.451, 4.136, 16.01], [8.132, 1.65, 17.526], [10.523, 0.511, 14.371], [0.552, 7.038, 22.759], [9.839, 2.858, 15.752], [6.962, 0.972, 15.436]]}, "run_times": ["melt and quench of 2 cells with the learned potential PET-MAD, 64 runs (174 atoms): 2,699 to 5,147 s each on 4 vCPUs (AMD EPYC, Intel Xeon).", "r²SCAN relaxation, 128 runs (174 atoms): 419 to 4,135 s each on 16 vCPUs (AMD EPYC, Intel Xeon).", "a step, with no result as it stopped with an error, 8 runs: 7 to 9 s each on 16 vCPUs (AMD EPYC, Intel Xeon)."]}